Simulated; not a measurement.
{"formula": "Ba4As2IBr", "space_group": "P2/m", "property": "refractive index and optical absorption", "method": {"name": "r²SCAN+rVV10 by independent particles, moved to HSE06's gap, without excitons, local fields, phonons or spin–orbit coupling", "program": "dft", "known_error": "In our tests on 54 crystals with direct gaps over 1.2 eV, it missed the refractive index measured below the gap by 3% on average, while Abbe numbers were about a quarter too high, and absorption near the edge was often only half the measured."}, "notes": ["If p, d or f levels of I form a band edge, spin–orbit coupling mixes them, which can brighten a weak or forbidden transition, though not one that parity forbids, and can shrink the spread between polarisations.", "The onsets share the error of HSE06's gap. In our tests on 150 semiconductors to which it gave 1 to 4 eV, HSE06 missed the measured gap by 0.3 eV on average, and was up to about 1 eV too narrow in ionic ones.", "The remaining notes are on the crystal's structure and ground state.", "The gap in r²SCAN+rVV10 is typically 20 to 30% too narrow, by our tests."], "caution": "Some of these results are doubtful; see the notes after them.", "structure": {"cell": {"a": 8.293, "b": 4.787, "c": 8.476, "beta": 109.05}, "sites": [["Ba", "2m", 0.2664, 0, 0.7892], ["Ba", "2n", 0.2413, 0.5, 0.2137], ["As", "1a", 0, 0, 0], ["As", "1e", 0.5, 0.5, 0], ["I", "1f", 0, 0.5, 0.5], ["Br", "1g", 0.5, 0, 0.5]], "relaxed_in": "r²SCAN+rVV10", "starting_structure": "a calculated one from the Alexandria database"}, "values": {"refractive_index_at_long_wavelengths": 2.38, "electronic_permittivity": 5.66, "refractive_index_at_589_nm": 2.74, "refractive_index_at_589_nm_by_polarisation": {"nearly perpendicular to the ab plane": 2.72, "along b": 2.74, "at 4° from a": 2.75}, "birefringence_at_long_wavelengths": 0.019, "birefringence_at_589_nm": 0.026, "abbe_number": null, "onset_of_direct_absorption_at_1_per_μm_eV": 1.79, "onset_above_band_gap_eV": 0.06, "onset_of_direct_absorption_at_10_per_μm_eV": 2.47, "direct_absorption_at_589_nm_per_μm": 6.6, "efficiency_of_an_ideal_solar_cell_0.5_μm_thick_by_direct_absorption_percent": 26.4}, "ground_state": {"method": "r²SCAN+rVV10", "program": "dft", "energy_above_hull_meV_per_atom": 7, "magnetic_order": "none"}, "notes_on_the_results": {"notes": ["Every transition is moved up by 0.41 eV, which makes the least direct gap 1.74 eV, as in HSE06. That is also its band gap, to within 0.02 eV.", "The transition across r²SCAN+rVV10's least direct gap, at Γ, is weak: its Kane energy 2|p|²/m is 0.28 eV, as a mean over polarisations. The first transition at that point whose mean Kane energy is 1 eV or more lies 0.92 eV higher.", "Some polarisation reaches 1 per μm at 1.76 eV, and at 1.87 eV all of them do, a spread of 0.10 eV. The first polarisation lies along b and the last perpendicular to the ab plane, 90° apart.", "Up to 9 eV, the mean ε₂, smoothed by 0.1 eV, has peaks of 4.0 at 2.9 eV, 5.6 at 4.9 eV and 6.2 at 6.4 eV.", "Light of 589 nm lies above the direct gap, so the index there is the real part of a complex one, which we haven't tested and which can change fast with the wavelength. The mean index rises by 0.0254 from 656 to 486 nm, for an Abbe number of 68.3, which doesn't count, since the crystal absorbs at or near those wavelengths.", "Sunlight (AM1.5G) offers 21.6 mA/cm² above the band gap of 1.73 eV, of which a film 500 nm thick on a mirror, with no reflection at its front, absorbs 20.0. With only the radiative loss of a perfect absorber with that gap, a film's efficiency would be 26.4%."]}, "run_times": {"this_property": ["HSE06 single point with band energies (8 atoms, 54 k-points, bands at 7 k-points): 33 s on 16 vCPUs (Intel Xeon).", "r²SCAN+rVV10 single point with independent-particle optics (8 atoms, 54 k-points, 121 bands, k·p interpolation between the k-points): 95 s on 4 vCPUs (Intel Xeon).", "r²SCAN+rVV10 single point with independent-particle optics (8 atoms, 54 k-points, 1 k-point for the optics, 35 empty bands): 34 s on 4 vCPUs (Intel Xeon).", "Together these used 17 vCPU-minutes."]}}